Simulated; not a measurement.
{"formula": "TbCoGa5", "space_group": "P4/mmm", "property": "orbital make-up of the electronic states", "method": {"name": "r²SCAN, with Löwdin's projections of the states", "program": "our DFT code", "known_error": "In our tests on 61 crystals, our DFT code and VASP agreed within 0.05 eV on a centre and 1 point on a share nine times in ten, but another choice of orbitals often changes a share by 10 to 60% of itself, and typically moves a centre by 0.1 eV, or by 0.3 for an early metal's d and 0.7 for a metal's p."}, "notes": ["Our DFT code projects the states on free atoms' orbitals, made orthogonal by Löwdin's method, and our own script averages over energy, so counts and shares are approximate.", "A shell's centre is the mean energy of the middle 80% of its filled states, over all its element's atoms, and its marks are the means around their 10% and 90% points. Its count includes its share of the bonds, so a formally empty shell has one too.", "Energies are from the Fermi level, and states are counted down to −12 eV, or −17 for Tb 5d, Ga 4s and Ga 4p. A shell may have gaps between its marks, so its centre is a mean and needn't be a level. Weight in a distant band can pull a mark far out, and the centre too.", "Densities of states are of both spins, and are converged to about 5%, except beside narrow peaks and in dips. Those at the Fermi level are averaged over about 0.1 eV, so beside a steep edge they take in its tail.", "The rest of the states lies in shells that aren't named, such as most elements' outer s, or in no orbital, as between the atoms. Most metals' empty p shells aren't projected on, so their neighbours' counts and shares take in part of that weight.", "The d shell of Tb is wide enough to take in part of the neighbours' states, so its weight in the filled states and at the Fermi level can be too high.", "The remaining notes are on the crystal's structure and ground state.", "Tb is calculated as trivalent, with its 4f electrons held in the core, so their moment and levels are left out. Its PAW file is pslibrary's, regenerated with an added f projector that was set by agreement with VASP."], "values": {"filled_shells": {"Tb 5d": {"electrons_per_atom": 2.6, "centre_eV": -3.01, "lower_mark_eV": -7.1, "upper_mark_eV": -0.7}, "Co 3d": {"electrons_per_atom": 8.0, "centre_eV": -1.82, "lower_mark_eV": -3.4, "upper_mark_eV": -0.8}, "Ga 4s": {"electrons_per_atom": 1.1, "centre_eV": -6.59, "lower_mark_eV": -9.8, "upper_mark_eV": -3.0}, "Ga 4p": {"electrons_per_atom": 2.0, "centre_eV": -3.66, "lower_mark_eV": -8.4, "upper_mark_eV": -1.0}}, "states_at_the_fermi_level_per_eV_per_atom": 0.26, "mean_states_per_eV_per_atom_in_ranges_from_the_fermi_level": {"−1.5 to 0 eV": 0.6, "−0.3 to 0 eV": 0.27, "0 to 0.3 eV": 0.24, "0 to 1.5 eV": 0.37}, "shares_at_the_fermi_level_percent": {"Ga 4p": 45, "Co 3d": 28, "Tb 5d": 16, "Ga 4s": 8, "the rest": 3}, "states_at_the_fermi_level_per_eV_per_atom_of_its_element": {"Tb 5d": 0.29, "Co 3d": 0.5, "Ga 4s": 0.03, "Ga 4p": 0.16}}, "structure": {"cell": {"a": 4.186, "c": 6.764}, "sites": [["Tb", "1a", 0, 0, 0], ["Co", "1b", 0, 0, 0.5], ["Ga", "1c", 0.5, 0.5, 0], ["Ga", "4i", 0, 0.5, 0.3124]], "relaxed_in": "r²SCAN", "starting_structure": "a calculated one from the Materials Project"}, "ground_state": {"method": "r²SCAN", "program": "our DFT code", "energy_above_hull_meV_per_atom": 0, "magnetic_order_without_4f_moments": "none"}, "notes_on_the_results": {"notes": ["Within 1.5 eV of the Fermi level the density of states, per eV and atom and averaged over about 0.1 eV, is highest (1.34) at −1.35 eV. It stays above half of that from −1.63 to −1.12 eV, which reaches beyond those 1.5 eV. Within 1.5 eV of the Fermi level it is lowest (0.23) at +0.15 eV."]}, "run_times": {"this_property": ["Our DFT code, r²SCAN single point with density of states (7 atoms, 486 k-points, 2,560-point k-mesh for the density of states): 49 s on 4 vCPUs (AMD EPYC)."]}}